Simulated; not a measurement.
{"formula": "Ca2RuP4", "space_group": "Pbca", "property": "band gap", "method": {"name": "HSE06, without phonons or spin–orbit coupling, but for the values that name the coupling", "program": "dft", "known_error": "In our tests on 13 compounds of Ru, Rh or Os without moments, to which it gave under 2.3 eV, HSE06's gap was always wider than the measured one, by 0.35 eV on average."}, "notes": ["HSE06's band edges were sought on its k-mesh, at points where the ground state's bands lie at or near their edges, and where its own levels pointed to a narrower gap. So a place that symmetry doesn't fix is usually taken from those bands, and is only rough.", "Coordinates of k are in the reciprocal axes of the conventional cell."], "values": {"band_gap_eV": 1.0, "gap_type": "indirect", "valence_top_at": "Γ", "conduction_bottom_at": "near k = (0, 0.25, 0)", "least_direct_gap_eV": 1.04, "least_direct_gap_at": "near k = (0, 0.25, 0)", "band_gap_with_spin_orbit_eV": 0.99}, "structure": {"cell": {"a": 5.973, "b": 5.978, "c": 15.155}, "sites": [["Ca", "8c", 0.0044, 0.2192, 0.3368], ["Ru", "4a", 0, 0, 0], ["P", "8c", 0.0041, 0.2208, 0.1434], ["P", "8c", 0.1338, 0.1322, 0.5197]], "relaxed_in": "r²SCAN", "starting_structure": "a calculated one from the Alexandria database"}, "ground_state": {"method": "r²SCAN", "program": "dft", "energy_above_hull_meV_per_atom": 67, "band_gap_eV": 0.47, "magnetic_order": "none"}, "notes_on_the_results": {"notes": ["At their nearest, the two edges' k-points lie 0.26 Å⁻¹ apart.", "The gap with spin–orbit coupling is HSE06's, less the 0.01 eV that the coupling takes from the gap in r²SCAN on this structure."]}, "run_times": {"this_property": ["HSE06 single point with band energies (28 atoms, 36 k-points, bands at 5 k-points): 34 s on 32 vCPUs (AMD EPYC).", "r²SCAN+SOC single point with band energies (28 atoms, 32 k-points, with a search for the band edges over many further k-points): 29 s on 16 vCPUs (AMD EPYC).", "Together these used 26 vCPU-minutes.", "Of these, the runs added for a study of the band edges with spin–orbit coupling (methods run: r²SCAN+SOC) used 7.7 vCPU-minutes.", "A calculation may also rest on runs that weren't added for it."]}}